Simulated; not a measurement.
{"formula": "Cu2F5", "space_group": "C2/c", "property": "Bader charges", "method": {"name": "r²SCAN, with Bader's analysis of the density", "program": "our DFT code", "known_error": "In our tests on over 100 crystals, our DFT code's and VASP's mean charges of an element differed by 0.01 e in the median, and by about 0.3 e at most, in perchlorates, where our DFT code's match a calculation with all the electrons."}, "notes": ["Sites are numbered by element in the order of the structure's list, and are given only where an element's atoms differ by 0.05 e or more.", "A Bader charge is not an oxidation state: in a salt it's usually smaller, and in an alloy it also counts how the atoms share the space.", "Our own script averages the atoms' charges, and gives any maximum of the density on a bond between two like atoms of a non-metal or metalloid to those atoms.", "The remaining notes are on the crystal's structure and ground state.", "r²SCAN can choose the wrong magnetic order, or give one to a crystal that really has none."], "caution": "The crystal's structure or ground state is in some doubt; see the notes after the results.", "structure": {"cell": {"a": 12.919, "b": 4.704, "c": 5.239, "beta": 103.03}, "sites": [["Cu", "8f", 0.1415, 0.247, 0.2843], ["F", "4e", 0, 0.1116, 0.25], ["F", "8f", 0.1089, 0.4272, 0.9606], ["F", "8f", 0.1974, 0.0714, 0.6209]], "relaxed_in": "r²SCAN", "starting_structure": "a calculated one from the Open Quantum Materials Database"}, "values": {"mean_charges_e": {"Cu": 1.63, "F": -0.65}, "charges_of_unlike_sites_e": {"F1": -0.62, "F2": -0.64, "F3": -0.68}, "mean_basin_volumes_Å3": {"Cu": 7.8, "F": 12.4}}, "ground_state": {"method": "r²SCAN", "program": "our DFT code", "energy_above_hull_meV_per_atom": 6, "magnetic_order": "antiferromagnetic"}, "notes_on_the_results": {"notes": ["The remaining notes are on the crystal's structure and ground state.", "Without a U, the gap in r²SCAN of a compound with moments on an open d shell can be several times too narrow."]}, "run_times": {"this_property": ["Our DFT code, r²SCAN single point with Bader charges (14 atoms, 240 k-points, spin-polarised): 49 s on 16 vCPUs (AMD EPYC)."]}}